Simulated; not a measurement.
{"formula": "BaMgAsH", "space_group": "P3m1", "property": "spin–orbit splittings at the band edges", "method": {"name": "r²SCAN with spin–orbit coupling", "program": "dft", "known_error": "In our tests on 11 semiconductors with no atom heavier than tellurium, r²SCAN's split-off energies were typically 5% under the measured ones (in Carrier and Wei, arXiv:cond-mat/0403409), while its gaps are usually too narrow, and its spin splittings have had only one test against measurement (Sakano et al., arXiv:1205.3005)."}, "notes": ["The bands, and so the gap, were made self-consistent with spin–orbit coupling, with no atom moved.", "Coordinates of k are in the reciprocal axes of the conventional cell.", "The remaining notes are on the crystal's structure and ground state.", "The gap in r²SCAN is typically 20 to 30% too narrow, by our tests."], "caution": "Some of these results are doubtful; see the notes after them.", "values": {"r²SCAN_gap_without_the_coupling_eV": 2.22, "r²SCAN_gap_with_the_coupling_eV": 2.19, "valence_top_at": "A", "conduction_bottom_at": "near k = (0.45, 0, 0.21)", "valence_spin_splitting_meV": 0, "valence_spin_splitting_coefficient_α_eV_Å": "under 0.05", "conduction_spin_splitting_meV": 20}, "structure": {"cell": {"a": 4.506, "c": 5.12}, "sites": [["Ba", "1a", 0, 0, 0], ["Mg", "1b", "1/3", "2/3", 0.4634], ["As", "1c", "2/3", "1/3", 0.5456], ["H", "1b", "1/3", "2/3", 0.0884]], "relaxed_in": "r²SCAN", "starting_structure": "a calculated one from the Alexandria database"}, "ground_state": {"method": "r²SCAN", "program": "dft", "energy_above_hull_meV_per_atom": 0, "magnetic_order": "none"}, "notes_on_the_results": {"notes": ["Without the coupling, the valence edge at A has three levels within 332 meV. With it, the second pair of levels there lies 272 meV lower than the first, and the third 455 meV lower. The closest fit to one threefold level has a split-off energy of 228 meV. That doesn't count as a value, since levels so far apart may be unrelated, and fit by chance.", "Without the coupling, the conduction edge isn't a threefold level that lies clear of the other bands, so it gets no split-off energy.", "Spins at the valence edge: the band's two branches lie within 1 meV of each other. Near A they have no splitting that is linear in k, or one with a coefficient under 0.05 eV Å. The fit gives about 0.033, which is too small to be resolved here.", "Spins at the conduction edge: the band's two branches lie 20 meV apart. The edge is a valley away from the k-points at which time reversal makes them meet, so it has no linear coefficient. Of such points the band comes nearest to the edge at Γ, 41 meV higher, near which its branches part by 2αk, with α of 0.10 eV Å across [0 0 1] and next to nothing along it."]}, "run_times": {"this_property": ["r²SCAN+SOC single point with band energies (4 atoms, 5×5×5 k-mesh, with a search for the band edges over many further k-points): 9 s on 16 vCPUs (Intel Xeon)."]}}